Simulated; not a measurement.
{"formula": "BN", "crystal": "cubic BN", "space_group": "F-43m", "property": "how much a point defect lowers the lattice thermal conductivity", "of": {"defect": "In on B's site", "site": "4a (0, 0, 0)", "charge": 0, "unpaired_electrons": 0, "guest's_distance_from_that_site_in_r²SCAN_Å": 0.0, "masses_amu": {"In": 114.8, "B": 10.8}, "1e20_per_cm3_as_percent_of_the_atoms": 0.059}, "series": ["Defects on B's site in cubic BN, at a charge of 0, as scatterers of heat", "In on B's site in cubic BN, at each charge, as a scatterer of heat", "In on B's site in different crystals, at a charge of 0, as a scatterer of heat"], "method": {"programs": "VASP 6.6.1 for the forces, phono3py 4.13 for three-phonon scattering and the Boltzmann equation, FourPhonon 1.3 for four-phonon scattering, and our own scripts for the sum over the three lowest branches, isotope scattering (by Tamura's formula), relaxations, force constants and T-matrix", "steps": ["The defect's spin and starting structure were taken from a separate search of ours in VASP, among several structures.", "It was relaxed in r²SCAN in supercells of 64 and 216 sites, and from r²SCAN's structure in HSE06 and in PBEsol in 64, each at that method's own lattice constants. Since one k-point can distort a defect in the small supercell, r²SCAN relaxed it there with 4 symmetric ones, and the force that one alone then leaves was taken out of the other two methods' relaxations. Its distances and stretching constants are given for the large supercell in r²SCAN, and for the small one in the other two.", "In each of those, force constants were calculated for the guest and its first neighbours, and for any far-moved or spin-bearing atoms and their neighbours, by moves of ±0.02 Å, with symmetry used for equivalent atoms. HSE06 and PBEsol take the change from the small supercell to the large one from r²SCAN. Further out, to about 7 Å, the change in the force constants comes from the defect's strain and the pure crystal's third-order constants.", "Each phonon's rate of scattering is the T-matrix's, which holds to all orders for one defect in an endless crystal (after Mingo and others, 2010). It's averaged over the defect's orientations, multiplied by the concentration, and added to the phonon's other rates. A rate that is given for a frequency is a weighted mean over the phonons within about 12% of it, each scaled to it as the fourth power (or within about 20% and as the square, for the pure crystal's). So near a sharp resonance it can be far from the rate at that very frequency. Mass and bonds interfere, so their separate parts don't add up to the whole. A resonance here is a frequency at which one scattering channel's phase shift rises through an odd multiple of π/2, where that channel scatters as strongly as it can. It may be sharp or very broad, and is counted only if the shift goes on by at least 0.1π before it falls back. The shifts are found with the crystal's spectrum smoothed over about 0.2% of its highest frequency, so a resonance that needs a sharper feature of that spectrum, such as a flat band's edge, isn't counted. In 200 tests on coarser grids of frequencies and wavevectors, 96% gave the same result within 3%. In the others the lowest resonance moved by up to 60%, or was found on only one grid.", "The pure crystal was relaxed in each method, at 0 K and with no thermal expansion. HSE06's was relaxed in r²SCAN with the hybrid's change in the forces and stress added, as found in a supercell of 64 atoms.", "Its harmonic force constants come from moving each atom by ±0.02 Å, in r²SCAN in a supercell of 216 atoms. HSE06's and PBEsol's are those, plus the method's own difference from r²SCAN in 64 atoms. Each supercell has one k-point, away from Γ, and a cutoff of 420 eV. The dipoles' long-range part has VASP's Born charges in PBEsol, and the electronic permittivity in r²SCAN from our DFT code. It's multiplied by 0.97 in HSE06 and 0.83 in PBEsol, as fitted to their distant force constants.", "Its third- and fourth-order constants were fitted to the forces in small, randomly shaken supercells, in r²SCAN and in PBEsol. HSE06 has no fit of its own. It takes r²SCAN's, with the third order multiplied by 1.06, the ratio of the two methods' cubic forces in one shaken supercell.", "The conductivity is the lattice's alone, with three-phonon, four-phonon and natural isotope scattering, and is a mean over directions unless one is named. Relaxation times were summed over a mesh of 29,791 wavevectors, except in the three lowest branches, which our own script summed over 6,000 distinct ones that crowd towards Γ. There the three- and four-phonon rates are interpolated, with the three-phonon ones near Γ calculated on meshes two and four times as fine. For longer waves than were calculated, both are taken to fall as the square of the frequency. What the full solution of the Boltzmann equation adds to the relaxation times' result was taken from a mesh of 9,261 wavevectors, and the tunnelling between branches was added."], "known_error": "This method missed our pass mark against measurements at 300 K. For 11 impurities that give few free carriers, r²SCAN's added thermal resistivity is typically off by a factor of 1.6, either way, where the mark was 1.5. The worst three are off by 2.5 to 3, and the conductivity itself typically by 22%. Of 21 pairs of their samples that differ clearly, 15 are in the right order. A twelfth impurity gave no result. The change in the force constants is cut off beyond the nearest atoms, in every method alike. Against r²SCAN's own forces for a frozen sound wave, on ten dopants, that put the bonds' part of the scattering off by about 10% in the middle of the acoustic band, and by a typical factor of 1.5 (2.7 at worst) at the lowest frequencies tested, either way. Against published calculations of 12 defects, r²SCAN's added resistivity is within 40% for nine. For three shallow dopants it's about two to four times smaller than theirs, which we haven't explained."}, "results": {"r²SCAN": {"mean_conductivity_at_300_K_W_per_m_K": {"pure": 788, "1e17 per cm³": 783, "1e18 per cm³": 751, "1e19 per cm³": 613, "1e20 per cm³": 289, "1e21 per cm³": 72.3}, "defects_per_cm3_that_lower_it_by": {"a tenth": 2.8e+18, "half": 5e+19}, "with_1e20_defects_per_cm3": {"fall_at_300_K_percent": 63, "added_thermal_resistivity_at_300_K_m_K_per_kW": 2.2, "conductivity_at_300_K_with_part_of_the_scattering_W_per_m_K": {"the change of mass alone": 320, "the change of the bonds alone": 393}, "other_conductivities_W_per_m_K": {"at 200 K": {"pure": 1530, "with_defects": 346}, "at 400 K": {"pure": 588, "with_defects": 273}, "at 600 K": {"pure": 414, "with_defects": 239}, "with boundaries that limit free paths to 20 nm, at 300 K": {"pure": 67.5, "with_defects": 55.5}, "with boundaries that limit free paths to 100 nm, at 300 K": {"pure": 216, "with_defects": 132}, "with boundaries that limit free paths to 1000 nm, at 300 K": {"pure": 535, "with_defects": 215}}, "below_which_half_of_the_heat_is_carried_by_relaxation_times_at_300_K": {"frequency_THz": {"pure": 11}, "free_path_nm": {"pure": 270}}, "mean_scattering_rates_of_phonons_at_300_K_per_ns": {"3 THz": {"by_the_defects": 3.8, "by_their_mass_alone": 2.4, "by_their_bonds_alone": 0.18, "in_the_pure_crystal": 5.4}, "4 THz": {"by_the_defects": 33, "by_their_mass_alone": 12, "by_their_bonds_alone": 0.61, "in_the_pure_crystal": 9.0}, "6 THz": {"by_the_defects": 490, "by_their_mass_alone": 480, "by_their_bonds_alone": 3.9, "in_the_pure_crystal": 19}, "8 THz": {"by_the_defects": 82, "by_their_mass_alone": 300, "by_their_bonds_alone": 19, "in_the_pure_crystal": 27}, "12 THz": {"by_the_defects": 73, "by_their_mass_alone": 68, "by_their_bonds_alone": 200, "in_the_pure_crystal": 39}, "16 THz": {"by_the_defects": 110, "by_their_mass_alone": 58, "by_their_bonds_alone": 140, "in_the_pure_crystal": 69}}}, "lowest_resonance": {"frequency_THz": 5.3}, "the_guest's_neighbours": [{"to": "4 N", "distance_Å": 1.92, "stretching_constant_eV_per_Å2": 26.1}], "B's_neighbours_in_the_pure_crystal": [{"to": "4 N", "distance_Å": 1.56, "stretching_constant_eV_per_Å2": 9.3}], "principal_stiffnesses_against_moving_that_atom_alone_eV_per_Å2": {"In": [41.3, 41.3, 41.3], "B in the pure crystal": [33.1, 33.1, 33.1]}}, "HSE06": {"mean_conductivity_at_300_K_W_per_m_K": {"pure": 879, "1e17 per cm³": 872, "1e18 per cm³": 833, "1e19 per cm³": 674, "1e20 per cm³": 314, "1e21 per cm³": 79.7}, "defects_per_cm3_that_lower_it_by": {"a tenth": 2.6e+18, "half": 4.7e+19}, "with_1e20_defects_per_cm3": {"fall_at_300_K_percent": 64, "added_thermal_resistivity_at_300_K_m_K_per_kW": 2.0, "conductivity_at_300_K_with_part_of_the_scattering_W_per_m_K": {"the change of mass alone": 341, "the change of the bonds alone": 436}, "other_conductivities_W_per_m_K": {"at 200 K": {"pure": 1720, "with_defects": 378}, "at 400 K": {"pure": 651, "with_defects": 297}, "at 600 K": {"pure": 460, "with_defects": 263}, "with boundaries that limit free paths to 20 nm, at 300 K": {"pure": 69.4, "with_defects": 57.3}, "with boundaries that limit free paths to 100 nm, at 300 K": {"pure": 226, "with_defects": 139}, "with boundaries that limit free paths to 1000 nm, at 300 K": {"pure": 579, "with_defects": 228}}, "below_which_half_of_the_heat_is_carried_by_relaxation_times_at_300_K": {"frequency_THz": {"pure": 11}, "free_path_nm": {"pure": 310}}, "mean_scattering_rates_of_phonons_at_300_K_per_ns": {"3 THz": {"by_the_defects": 3.6, "by_their_mass_alone": 2.2, "by_their_bonds_alone": 0.17, "in_the_pure_crystal": 4.7}, "4 THz": {"by_the_defects": 30, "by_their_mass_alone": 11, "by_their_bonds_alone": 0.56, "in_the_pure_crystal": 8.4}, "6 THz": {"by_the_defects": 540, "by_their_mass_alone": 390, "by_their_bonds_alone": 3.6, "in_the_pure_crystal": 16}, "8 THz": {"by_the_defects": 82, "by_their_mass_alone": 340, "by_their_bonds_alone": 17, "in_the_pure_crystal": 23}, "12 THz": {"by_the_defects": 71, "by_their_mass_alone": 71, "by_their_bonds_alone": 200, "in_the_pure_crystal": 35}, "16 THz": {"by_the_defects": 110, "by_their_mass_alone": 59, "by_their_bonds_alone": 130, "in_the_pure_crystal": 65}}}, "lowest_resonance": {"frequency_THz": 5.4}, "the_guest's_neighbours": [{"to": "4 N", "distance_Å": 1.9, "stretching_constant_eV_per_Å2": 27.9}], "B's_neighbours_in_the_pure_crystal": [{"to": "4 N", "distance_Å": 1.56, "stretching_constant_eV_per_Å2": 10.5}], "principal_stiffnesses_against_moving_that_atom_alone_eV_per_Å2": {"In": [42.1, 42.1, 42.1], "B in the pure crystal": [34.8, 34.8, 34.8]}}, "PBEsol": {"mean_conductivity_at_300_K_W_per_m_K": {"pure": 844, "1e17 per cm³": 837, "1e18 per cm³": 801, "1e19 per cm³": 652, "1e20 per cm³": 307, "1e21 per cm³": 78.2}, "defects_per_cm3_that_lower_it_by": {"a tenth": 2.7e+18, "half": 4.9e+19}, "with_1e20_defects_per_cm3": {"fall_at_300_K_percent": 64, "added_thermal_resistivity_at_300_K_m_K_per_kW": 2.1, "conductivity_at_300_K_with_part_of_the_scattering_W_per_m_K": {"the change of mass alone": 331, "the change of the bonds alone": 426}, "other_conductivities_W_per_m_K": {"at 200 K": {"pure": 1640, "with_defects": 370}, "at 400 K": {"pure": 626, "with_defects": 288}, "at 600 K": {"pure": 436, "with_defects": 252}, "with boundaries that limit free paths to 20 nm, at 300 K": {"pure": 69.5, "with_defects": 57.4}, "with boundaries that limit free paths to 100 nm, at 300 K": {"pure": 225, "with_defects": 138}, "with boundaries that limit free paths to 1000 nm, at 300 K": {"pure": 566, "with_defects": 226}}, "below_which_half_of_the_heat_is_carried_by_relaxation_times_at_300_K": {"frequency_THz": {"pure": 11}, "free_path_nm": {"pure": 290}}, "mean_scattering_rates_of_phonons_at_300_K_per_ns": {"3 THz": {"by_the_defects": 4.1, "by_their_mass_alone": 2.5, "by_their_bonds_alone": 0.17, "in_the_pure_crystal": 5.2}, "4 THz": {"by_the_defects": 37, "by_their_mass_alone": 13, "by_their_bonds_alone": 0.56, "in_the_pure_crystal": 9.2}, "6 THz": {"by_the_defects": 390, "by_their_mass_alone": 520, "by_their_bonds_alone": 3.7, "in_the_pure_crystal": 17}, "8 THz": {"by_the_defects": 76, "by_their_mass_alone": 270, "by_their_bonds_alone": 18, "in_the_pure_crystal": 23}, "12 THz": {"by_the_defects": 72, "by_their_mass_alone": 66, "by_their_bonds_alone": 200, "in_the_pure_crystal": 37}, "16 THz": {"by_the_defects": 110, "by_their_mass_alone": 61, "by_their_bonds_alone": 120, "in_the_pure_crystal": 69}}}, "lowest_resonance": {"frequency_THz": 5.2}, "the_guest's_neighbours": [{"to": "4 N", "distance_Å": 1.9, "stretching_constant_eV_per_Å2": 26.4}], "B's_neighbours_in_the_pure_crystal": [{"to": "4 N", "distance_Å": 1.56, "stretching_constant_eV_per_Å2": 10.0}], "principal_stiffnesses_against_moving_that_atom_alone_eV_per_Å2": {"In": [39.9, 39.9, 39.9], "B in the pure crystal": [33.0, 33.0, 33.0]}}}, "agreement": "At 300 K, 1e20 of these defects per cm³ lower the mean conductivity by 63% in r²SCAN, 64% in HSE06 and 64% in PBEsol. So the methods agree closely on the added resistivity, whose largest value is 1.07 times the smallest. Beside that of the B that it replaces, the guest's mean stiffness is 25% higher in r²SCAN, 21% higher in HSE06 and 21% higher in PBEsol. In r²SCAN the changes of mass and of the bonds scatter about equally; in HSE06 and PBEsol the change of mass alone scatters more than that of the bonds. The lowest resonance is at 5.3 THz in r²SCAN, 5.4 THz in HSE06 and 5.2 THz in PBEsol.", "structure": {"host": {"cell_in_Å": {"r²SCAN": {"a": 3.613}, "HSE06": {"a": 3.597}, "PBEsol": {"a": 3.607}}, "sites_in_r²SCAN": [["B", "4a", 0.0, 0.0, 0.0], ["N", "4c", 0.25, 0.25, 0.25]], "starting_structure": "a measured one from the Crystallography Open Database"}, "the_guest's_place_in_r²SCAN_as_fractions_of_the_cell": [0.0, 0.0, 0.0], "nearby_atoms_in_r²SCAN_in_Å_from_the_guest_with_x_along_a_and_y_in_the_plane_of_a_and_b": [["In", 0.0, 0.0, 0.0], ["N", 1.11, 1.11, 1.11], ["N", -1.11, -1.11, 1.11], ["N", -1.11, 1.11, -1.11], ["N", 1.11, -1.11, -1.11], ["B", 1.87, 1.87, 0.04], ["B", -1.87, -1.87, 0.04], ["B", -1.87, 0.04, -1.87], ["B", -0.04, 1.87, -1.87], ["B", 1.87, 0.04, 1.87], ["B", -0.04, -1.87, 1.87], ["B", 1.87, -1.87, -0.04], ["B", 0.04, -1.87, -1.87], ["B", 1.87, -0.04, -1.87], ["B", -1.87, 1.87, -0.04], ["B", -1.87, -0.04, 1.87], ["B", 0.04, 1.87, 1.87]]}, "notes": {"on all the methods": ["These values are for this defect alone, spread at random, with no clusters or precipitates. The higher concentrations may be far more than the crystal can dissolve.", "Spin–orbit coupling is left out.", "In r²SCAN, the added resistivity at 1e20 per cm³ changes by 1.8% without the finest mesh of wavevectors, by relaxation times.", "In the small supercell, one k-point leaves a force of up to 0.12 eV/Å in r²SCAN on the structure that was relaxed with several. So the defect feels its periodic images strongly there, and the other methods' differences from r²SCAN are less sure.", "The pure crystal's own force constants and scattering rates were calculated once beforehand, in 86 core-hours, which the runs below leave out."]}, "run_times": ["r²SCAN relaxation in VASP (64 atoms): 250 s on 32 vCPUs (AMD EPYC).", "r²SCAN relaxation in VASP, 2 runs (64 to 216 atoms): 29 to 816 s each on 16 vCPUs (AMD EPYC, Intel Xeon).", "r²SCAN force constants in VASP, 3 runs (64 to 216 atoms): 351 to 1,681 s each on 16 vCPUs (AMD EPYC, Intel Xeon).", "the change in the force constants, and the supercell's stability, 4 runs: 1 to 3 s each on 4 vCPUs (AMD EPYC, Intel Xeon).", "the T-matrix, and the Boltzmann equation in phono3py, 3 runs: 291 to 457 s each on 16 vCPUs (AMD EPYC, Intel Xeon).", "the scattering's phase shifts, for any resonances, 3 runs: 84 to 103 s each on 16 vCPUs (AMD EPYC, Intel Xeon).", "HSE06 relaxation in VASP (64 atoms): 141 s on 16 vCPUs (AMD EPYC).", "HSE06 force constants in VASP (64 atoms): 489 s on 16 vCPUs (AMD EPYC).", "PBEsol relaxation in VASP (64 atoms): 40 s on 16 vCPUs (AMD EPYC).", "PBEsol force constants in VASP (64 atoms): 109 s on 16 vCPUs (AMD EPYC)."]}